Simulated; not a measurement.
{"formula": "V12CrSi3", "space_group": "Pmmm", "property": "surface energy and work function", "of": {"face": "(0 1 0)", "terminations": ["half a plane of V, with V4CrSi at 1.15 Å beneath it as cut", "half a plane of V, with V4Si2 at 1.20 Å beneath it as cut"]}, "method": {"name": "r²SCAN on a slab", "program": "dft"}, "notes": ["The cut leaves half of one plane on each side, and a face that ends in a whole plane can have very different values.", "The slab's two sides differ, so its energy and stress are their means, and any pair of numbers is in the order of the terminations.", "The slab is bare and stoichiometric. A learned potential (PET-OMat) chose its cut and starting positions, from which r²SCAN relaxed it, with its middle held.", "The remaining notes are on the crystal's structure and ground state.", "r²SCAN puts the magnetic metals Cr, Fe and Co too low in energy beside many of their compounds, so one that has been made can seem unstable, most of all where that element is among its competing phases.", "r²SCAN can give a metal moments that are too large, or that the real one lacks, and can choose the wrong order."], "caution": "Some of these results are doubtful; see the notes after them.", "structure": {"cell": {"a": 4.668, "b": 4.697, "c": 9.347}, "sites": [["V", "2i", 0.2534, 0, 0], ["V", "2j", 0.2523, 0, 0.5], ["V", "2r", 0, 0.5, 0.1216], ["V", "2r", 0, 0.5, 0.3724], ["V", "4v", 0.5, 0.2545, 0.2487], ["Cr", "1f", 0.5, 0.5, 0], ["Si", "1h", 0.5, 0.5, 0.5], ["Si", "2q", 0, 0, 0.2511]], "relaxed_in": "r²SCAN", "starting_structure": "a calculated one from the Alexandria database", "slab": {"atoms": 96, "thickness_A": 14.1, "surface_cell": {"a": 9.34, "b": 9.35, "gamma": 90.0}}}, "values": {"mean_surface_energy_J_per_m2": null, "work_function_eV": null}, "ground_state": {"method": "r²SCAN", "program": "dft", "energy_above_hull_meV_per_atom": 15, "magnetic_order": "ferrimagnetic"}, "notes_on_the_results": {"notes": ["The slab, or the cell that it's set against, may not have kept the crystal's state of spins and orbitals. So its figures are unreliable, and none is given as a value.", "The cut breaks 41.3 V–V (2.31 to 2.89 Å), 20.6 V–Si (2.61 to 2.64 Å) and 6.9 V–Cr (2.60 to 2.62 Å) bonds per nm², for the two new faces together."], "on_the_method": {"known_error": "None applies, since it gives no value."}}, "run_times": {"this_property": ["The learned potential PET-OMat, first guess at the structure, which DFT may not use (16 atoms): 8 s on 4 vCPUs (AMD EPYC).", "The learned potential PET-OMat, screening and relaxations of candidate slabs, 3 runs (at most 96 atoms): from 49 s (1 face) to 4.3 min (15 faces) on 16 vCPUs (Intel Xeon), summing to 7.1 min.", "r²SCAN relaxation in a fixed cell, 6 runs (spin-polarised, cell with vacuum): from 2.5 min (32 atoms, 64 k-points, 5 steps) to 16 min (96 atoms, 16 k-points, 9 steps) on 16 vCPUs (Intel Xeon), summing to 51 min.", "r²SCAN single point, 11 runs (spin-polarised): from 49 s (16 atoms, 1,008 k-points) to 12 min (64 atoms, 81 k-points, cell with vacuum) on 16 vCPUs (Intel Xeon), summing to 48 min.", "Together these used 28 vCPU-hours.", "These runs were for 6 cuts of its faces together."]}}